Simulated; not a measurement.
{"formula": "Ir2NiGe", "space_group": "Fmmm", "property": "band gap", "method": {"name": "HSE06, without phonons or spin–orbit coupling", "program": "dft", "known_error": "In our tests HSE06 closed several narrow gaps, of up to 0.3 eV, and an optical one of 0.75 eV. A zero can also be false where the real crystal has a lower symmetry."}, "structure": {"cell": {"a": 6.98, "b": 7.715, "c": 7.851}, "sites": [["Ir", "8f", 0.25, 0.25, 0.25], ["Ir", "8g", 0.1965, 0, 0], ["Ni", "8h", 0, 0.2919, 0], ["Ge", "8i", 0, 0, 0.269]], "relaxed_in": "r²SCAN", "starting_structure": "a calculated one from the Alexandria database"}, "values": {"band_gap_eV": 0.0, "band_gap_with_spin_orbit_eV": null}, "ground_state": {"method": "r²SCAN", "program": "dft", "energy_above_hull_meV_per_atom": 87, "band_gap_eV": 0.0, "band_gap_with_spin_orbit_eV": 0.0, "magnetic_order": "none"}, "notes_on_the_results": {"notes": ["HSE06 with spin–orbit coupling wasn't run, since so plain a metal would have no gap with it either.", "The remaining notes are on the crystal's structure and ground state.", "Spin–orbit coupling takes the ground state's density of states at the Fermi level from 0.66 to 0.51 per eV per atom."]}, "run_times": {"this_property": ["HSE06 single point with band energies (8 atoms, 5×5×5 k-mesh, bands at 14 k-points): 20 s on 16 vCPUs (AMD EPYC)."]}}